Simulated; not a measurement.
{"formula": "Sc2RhGa5", "space_group": "I4/mmm", "property": "relaxed structure and formation energy", "method": {"name": "r²SCAN", "program": "dft", "known_error": "On alloys and other crystals with few anions or none in our tests, it missed measured formation enthalpies by 0.05 eV per atom and volumes by 1.5% on average. Its competing phases and elements may have used any of our builds. Put on one zero, their energies agreed within 0.13 meV per atom in nine of ten, but about one magnetic run in fifty ended in another state."}, "notes": ["A learned potential took the relaxation's first steps, and DFT finished it. No distortion of lower symmetry was looked for, except any that an order of spins or orbitals brings, so the crystal may be unstable against one.", "The hull is built from a list of measured and predicted phases of these elements, in the same method. Most of those were relaxed by a learned potential and then loosely by DFT, which in a few left the potential's cell as it was.", "In our tests the cohesive energies of 22 transition metals missed by 0.4 eV per atom on average, and a compound carries its elements' errors in proportion.", "The states at the Fermi level are averaged over about 0.1 eV.", "A label such as Ga1 counts that element's sites, in the structure's order.", "The formation energy is relative to hcp Sc (ferromagnetic in r²SCAN, unlike the real metal; the moments lower that metal by about 40 meV per Sc atom), fcc Rh and α-Ga.", "Our list of phases has no other structure of this formula, so none was compared."], "structure": {"cell": {"a": 5.654, "c": 8.139}, "sites": [["Sc", "4c", 0, 0.5, 0], ["Rh", "2a", 0, 0, 0], ["Ga", "2b", 0, 0, 0.5], ["Ga", "8f", 0.25, 0.25, 0.25]], "relaxed_in": "r²SCAN", "before_relaxation": {"source": "a calculated one from the Alexandria database", "space_group": "I4/mmm", "cell": {"a": 5.718, "c": 8.184}, "sites": [["Sc", "4c", 0, 0.5, 0], ["Rh", "2a", 0, 0, 0], ["Ga", "2b", 0, 0, 0.5], ["Ga", "8f", 0.25, 0.25, 0.25]]}}, "values": {"formation_energy_eV_per_atom": -0.602, "energy_above_hull_meV_per_atom": 111, "cohesive_energy_eV_per_atom": 4.06, "band_gap_eV": 0.0, "states_at_fermi_level_per_eV_per_atom": 0.45, "unenhanced_sommerfeld_coefficient_mJ_per_K2_per_mol_of_atoms": 1.06, "density_g_per_cm3": 6.91, "volume_Å3_per_atom": 16.26, "magnetic_order": "none", "dimensions_of_bonding": 3, "is_polar": false, "nearest_neighbours_Å": {"Ga–Ga": 2.83, "Sc–Ga": 2.83, "Sc–Rh": 2.83}, "neighbours": {"Sc": "2 Rh at 2.83 Å and 10 Ga (2 at 2.83 and 8 at 2.85 Å) [cuboctahedron]", "Rh": "4 Sc at 2.83 Å and 8 Ga at 2.85 Å [cuboctahedron]", "Ga1": "4 Sc at 2.83 Å and 8 Ga at 2.85 Å [cuboctahedron]", "Ga2": "6 Ga (4 at 2.83 and 2 at 2.85 Å), 4 Sc at 2.85 Å and 2 Rh at 2.85 Å [cuboctahedron]"}, "shortest_distances_of_other_pairs_Å": {"Sc–Sc": 4.0}, "lowest_mixture_of_other_formulas": [{"formula": "Sc3RhGa5", "space_group": "P-62m", "share_of_atoms": 0.562, "formation_energy_eV_per_atom": -0.812, "structure_is_by_analogy": true}, {"formula": "ScRhGa5", "space_group": "P4/mmm", "share_of_atoms": 0.438, "formation_energy_eV_per_atom": -0.584, "structure_is_by_analogy": true}], "energy_above_that_mixture_meV_per_atom": 111}, "notes_on_the_results": {"notes": ["No lower state came from starting with parallel or opposed spins."]}, "run_times": {"relaxation_and_ground_state": ["The learned potential PET-MAD, first guess at the structure, which DFT may not use (8 atoms): 12 s on 4 vCPUs (AMD EPYC).", "r²SCAN single point, 10 runs: from 6 s (8 atoms, 245 k-points, light settings) to 23 s (16 atoms, 150 k-points, spin-polarised, light settings) on 4 vCPUs (AMD EPYC), summing to 1.9 min.", "r²SCAN single point, 2 runs (16 atoms, spin-polarised, light settings): 11 s (216 k-points) and 18 s (256 k-points) on 16 vCPUs (AMD EPYC).", "r²SCAN relaxation (8 atoms, 7×7×7 k-mesh, 4 steps): 11 s on 4 vCPUs (AMD EPYC).", "r²SCAN single point with band energies (8 atoms, 7×7×7 k-mesh, bands at 153 k-points): 15 s on 4 vCPUs (AMD EPYC).", "Together these used 18 vCPU-minutes."]}}